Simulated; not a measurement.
{"formula": "La4IrSe3", "space_group": "Cmmm", "property": "plasma frequency and Fermi velocity", "method": {"name": "r²SCAN+rVV10", "program": "The DFT code and BoltzTraP2 26.3.1", "known_error": "In our tests on 28 metals, its plasma frequencies missed the measured ones by 13% in the median and were mostly too high, most of all in the magnets Fe and FeSn, at 1.7 and 2.6 times the measured."}, "notes": ["BoltzTraP2 interpolated the bands from 413 irreducible k-points. The sums over the Fermi surface are at 300 K, without spin–orbit coupling. The plasma frequency is Drude's, unscreened. All electrons are taken to have one mean free path λ, which isn't calculated. Correlations that make electrons heavier are left out."], "values": {"plasma_frequency_eV": 2.32, "rms_fermi_velocity_1e5_m_per_s": 2.73, "resistivity_times_mean_free_path_1e-16_ohm_m2": 27.4, "lowest_plasma_frequency_eV": 2.11, "highest_plasma_frequency_eV": 2.44, "resistivity_times_mean_free_path_along_best_axis_1e-16_ohm_m2": 26.1, "resistivity_times_mean_free_path_along_worst_axis_1e-16_ohm_m2": 30.0}, "structure": {"cell": {"a": 8.853, "b": 12.038, "c": 4.243}, "sites": [["La", "4g", 0.2615, 0, 0], ["La", "4j", 0, 0.2684, 0.5], ["Ir", "2c", 0.5, 0, 0.5], ["Se", "2d", 0, 0, 0.5], ["Se", "4e", 0.25, 0.25, 0]], "relaxed_in": "r²SCAN+rVV10", "starting_structure": "a calculated one from the Alexandria database"}, "ground_state": {"method": "r²SCAN+rVV10", "program": "dft", "energy_above_hull_meV_per_atom": 21, "magnetic_order": "none"}, "notes_on_the_results": {"notes": ["The plasma frequency is 2.44 eV along a, 2.40 along c and 2.11 along b, with a root mean square of 2.32. On their own k-mesh, these sums have 0.78 states per eV and atom at the Fermi level.", "The resistivity times λ is 26.1 × 10⁻¹⁶ Ω m² along c, 26.4 along a and 30.0 along b, with a harmonic mean of 27.4."]}, "run_times": {"this_property": ["r²SCAN+rVV10 single point with band energies, 5 runs (8 atoms, 224 k-points): from 13 s (bands at 64 k-points) to 23 s (bands at 320 k-points) on 16 vCPUs (AMD EPYC), summing to 83 s.", "BoltzTraP2, band interpolation and Boltzmann transport, 3 runs (8 atoms, 4 bands): from 3 s (64 irreducible k-points) to 4 s (161 irreducible k-points) on 4 vCPUs (AMD EPYC), summing to 10 s.", "Together these used 23 vCPU-minutes."]}}